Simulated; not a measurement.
{"formula": "Sr2RhHfO6", "space_group": "Fm-3m", "property": "orbital make-up of the electronic states", "method": {"name": "r²SCAN, with Löwdin's projections of the states", "program": "our DFT code", "known_error": "In our tests on 61 crystals, our DFT code and VASP agreed within 0.05 eV on a centre and 1 point on a share nine times in ten, but another choice of orbitals often changes a share by 10 to 60% of itself, and typically moves a centre by 0.1 eV, or by 0.3 for an early metal's d and 0.7 for a metal's p."}, "notes": ["Our DFT code projects the states on free atoms' orbitals, made orthogonal by Löwdin's method, and our own script averages over energy, so counts and shares are approximate.", "A shell's centre is the mean energy of the middle 80% of its filled states, over all its element's atoms, and its marks are the means around their 10% and 90% points. Its count includes its share of the bonds, so a formally empty shell has one too.", "What a shell has below the lowest energy that is counted, as in the 2s bands of N, O and F, is left out, so its count can be short.", "Energies are from the Fermi level, and states are counted down to −12 eV. A shell may have gaps between its marks, so its centre is a mean and needn't be a level. Weight in a distant band can pull a mark far out, and the centre too.", "Densities of states are of both spins, and are converged to about 5%, except beside narrow peaks and in dips. Those at the Fermi level are averaged over about 0.1 eV, so beside a steep edge they take in its tail.", "The rest of the states lies in shells that aren't named, such as most elements' outer s, or in no orbital, as between the atoms. Most metals' empty p shells aren't projected on, so their neighbours' counts and shares take in part of that weight.", "The empty d shell of Sr is projected on for the shares, and not for the counts.", "The d shell of Sr is wide enough to take in part of the neighbours' states, so its weight at the Fermi level can be too high.", "These states are calculated without spin–orbit coupling, which would split Hf 5d.", "The remaining notes are on the crystal's structure and ground state.", "Without a U, r²SCAN can turn an insulating oxide or halide with moments into a metal.", "The magnetic orders were compared without spin–orbit coupling, which is strong on Rh, and can change which is lowest.", "r²SCAN can give a metal moments that are too large, or that the real one lacks, and can choose the wrong order."], "caution": "The crystal's structure or ground state is in some doubt; see the notes after the results.", "values": {"filled_shells": {"Rh 4d": {"electrons_per_atom": 6.9, "centre_eV": -3.55, "lower_mark_eV": -6.3, "upper_mark_eV": -0.3}, "Hf 5d": {"electrons_per_atom": 1.9, "centre_eV": -4.28, "lower_mark_eV": -6.2, "upper_mark_eV": -2.0}, "O 2p": {"electrons_per_atom": 5.0, "centre_eV": -3.4, "lower_mark_eV": -5.8, "upper_mark_eV": -1.4}}, "states_at_the_fermi_level_per_eV_per_atom": 0.33, "mean_states_per_eV_per_atom_in_ranges_from_the_fermi_level": {"−1.5 to 0 eV": 0.39, "−0.3 to 0 eV": 0.44, "0 to 0.3 eV": 0.28, "0 to 1.5 eV": 0.067}, "shares_at_the_fermi_level_percent": {"Rh 4d": 55, "O 2p": 40, "Sr 4d": 3, "Hf 5d": 1, "the rest": 2}, "states_at_the_fermi_level_per_eV_per_atom_of_its_element": {"Sr 4d": 0.046, "Rh 4d": 1.79, "Hf 5d": 0.023, "O 2p": 0.22}}, "structure": {"cell": {"a": 8.019}, "sites": [["Sr", "8c", 0.25, 0.25, 0.25], ["Rh", "4a", 0, 0, 0], ["Hf", "4b", 0.5, 0.5, 0.5], ["O", "24e", 0.2456, 0, 0]], "relaxed_in": "r²SCAN", "starting_structure": "a calculated one from the Alexandria database"}, "ground_state": {"method": "r²SCAN", "program": "our DFT code", "energy_above_hull_meV_per_atom": 9, "magnetic_order": "ferromagnetic"}, "notes_on_the_results": {"notes": ["Within 1.5 eV of the Fermi level the density of states, per eV and atom and averaged over about 0.1 eV, is highest (0.53) at −0.30 eV. It stays above half of that from −0.97 to +0.23 eV. Within 1.5 eV of the Fermi level it is lowest (0.000) at +1.30 eV.", "The remaining notes are on the crystal's structure and ground state.", "The Rh ions lie on a symmetry axis and, by a rough count from the net moment, may have their d level partly filled. Uniform strains that split it led to no clearly lower state, but no run started from a Jahn–Teller distortion that alternates from ion to ion. So r²SCAN could have missed a gap that needs such a distortion, or an order of the orbitals or charges."]}, "run_times": {"this_property": ["Our DFT code, r²SCAN single point with density of states, 2 runs (10 atoms, 8×8×8 k-mesh, 14×14×14 k-mesh for the density of states, spin-polarised): 16 s each on 16 vCPUs (AMD EPYC).", "Of these, the runs added for the analysis of the shells (methods run: r²SCAN) used 4.3 vCPU-minutes.", "Of these, the runs added for the analysis of the Fermi level (methods run: r²SCAN) used 4.3 vCPU-minutes.", "A calculation may also rest on runs that weren't added for it."]}}